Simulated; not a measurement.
{"formula": "SrRhRuO6", "space_group": "P312", "property": "dielectric response", "method": {"name": "PBEsol+U (U = 3.5 eV on Rh and 3.5 eV on Ru) perturbation theory, at 0 K, in its magnetic order", "program": "dft", "known_error": "In our tests of PBEsol on magnetic insulators, nearly all with a U, the electronic permittivity was typically 17% above the measured one (17 crystals, whose mean errors ran from 5 to 40%), and the static one typically 15% off, mostly too high, and at worst by about 43% (19, many measured at room temperature), but no tested crystal had a moment on a 4d or 5d metal."}, "notes": ["The indices and the reflectance, at normal incidence, hold well below the gap and above the vibrations, and the polarisability is by Clausius and Mossotti's relation. A single permittivity is a mean over directions, and the single index and the reflectance follow from the mean electronic permittivity. The principal indices are listed lowest first, and the birefringence is their spread.", "Tensors have x along a and y in the plane of a and b, and a Born tensor is that of the atom at its site's listed position, with a row for each direction of the field.", "The listed frequencies are harmonic, at Γ and transverse, with each degenerate set given once. Stability away from Γ wasn't calculated.", "The static permittivity is for a cell that keeps its shape, so it leaves out any part from a piezoelectric strain.", "The remaining notes are on the crystal's structure and ground state.", "The ground state leaves out spin–orbit coupling, which is strong on Rh and Ru, and can change or remove the moments, and with them the order and any gap.", "r²SCAN can choose the wrong magnetic order, or give one to a crystal that really has none."], "caution": "Some of these results are doubtful; see the notes after them.", "values": {"static_permittivity": 27.0, "electronic_permittivity": 18.6, "ionic_permittivity": 8.31, "refractive_index": 4.32, "principal_refractive_indices": [2.29, 5.035, 5.035], "birefringence": 2.745, "reflectance_below_the_gap": 0.389, "electronic_polarisability_Å3_per_formula_unit": 24.8, "static_permittivity_tensor": [[34.6, 0, 0], [0, 34.6, 0], [0, 0, 11.6]], "electronic_permittivity_tensor": [[25.3, 0, 0], [0, 25.3, 0], [0, 0, 5.24]], "born_charges_e": [{"site": "Sr", "mean": 2.81, "tensor": [[2.35, 0, 0], [0, 2.35, 0], [0, 0, 3.71]]}, {"site": "Rh", "mean": 4.72, "tensor": [[6.18, 0, 0], [0, 6.18, 0], [0, 0, 1.81]]}, {"site": "Ru", "mean": 5.44, "tensor": [[6.76, 0, 0], [0, 6.76, 0], [0, 0, 2.81]]}, {"site": "O", "mean": -2.16, "tensor": [[-1.18, -0.17, -0.19], [0.34, -3.92, 0.17], [-0.6, -0.12, -1.39]]}], "infrared_active_frequencies_cm-1": [118, 119, 198, 217, 236, 283, 325, 469, 514, 525, 539, 566, 582], "permittivity_that_each_adds": [1.63, 1.58, 0.0, 0.0, 0.14, 0.95, 0.05, 0.7, 0.02, 0.01, 2.69, 0.37, 0.15], "other_optical_frequencies_cm-1": [314, 588, 636], "highest_polar_longitudinal_frequency_cm-1": 627}, "structure": {"cell": {"a": 5.214, "c": 5.233}, "sites": [["Sr", "1a", 0, 0, 0], ["Rh", "1d", "1/3", "2/3", 0.5], ["Ru", "1f", "2/3", "1/3", 0.5], ["O", "6l", 0.3868, 0.0049, 0.2975]], "relaxed_in": "r²SCAN", "starting_structure": "a calculated one from the Alexandria database"}, "ground_state": {"method": "r²SCAN", "program": "dft", "energy_above_hull_meV_per_atom": 28, "magnetic_order": "antiferromagnetic"}, "notes_on_the_results": {"notes": ["For one entry of the Born tensor of the site Rh, PBEsol+U, on its own structure, gives 6.18 e and HSE06 gives 8.28 e. So large a difference is rare in our runs, and either calculation's Born charges may be far off, as may any figure that rests on them.", "In r²SCAN the gap is under 0.3 eV, so the crystal was relaxed again in PBEsol+U, with a U of 3.5 eV on Rh and 3.5 eV on Ru. These results are for that crystal, and the structure that is given is the one from which it began. The new cell is 1.2% smaller, and its gap on the k-mesh is 0.28 eV.", "The k-mesh may be coarse for the vibrations. It wasn't refined further, since a small error in their forces would change the static permittivity by under 4%.", "The least direct gap is only 0.32 eV in PBEsol+U, whose gaps are usually too narrow, so the electronic permittivity and the figures that grow with it may be too large. In our tests r²SCAN's ε∞ was 7% above measurement in GaAs, but 29% in Cu₂O, whose band edge has d states.", "Of the 8.31 that the ions add to the mean permittivity, 2.69 comes from the vibration at 539 cm⁻¹ (kinetic energy 87% O and 10% Rh), 1.63 from that at 118 cm⁻¹ (77% Sr) and 1.58 from that at 119 cm⁻¹ (64% Sr and 28% O). The polar vibrations' mean frequency, weighted by what each adds and taken over inverse squares, is 180 cm⁻¹.", "The lowest optical vibration's kinetic energy is 77% Sr, and the highest one's 100% O.", "With so narrow a gap the electronic permittivity can be far off.", "A separate calculation in HSE06, on the structure that is given, gave a mean electronic permittivity of 9.53. HSE06 was usually the nearer to measurement in our tests on magnets, so this record's electronic permittivity and indices may be too high by more than its known error says. But with so narrow a gap HSE06's can be far off too.", "The remaining notes are on the crystal's structure and ground state.", "Without a U, the gap in r²SCAN of a compound with moments on an open d shell can be several times too narrow."]}, "run_times": {"this_property": ["PBEsol+U single point, 18 runs (18 atoms, spin-polarised): from 6 s (32 k-points, light settings) to 28 s (256 k-points) on 4 vCPUs (AMD EPYC), summing to 4.8 min.", "PBEsol+U search for the lowest filling of the orbitals, 2 runs (18 atoms, 12 k-points, spin-polarised, light settings): 6 to 7 s each on 4 vCPUs (AMD EPYC).", "PBEsol+U relaxation (18 atoms, 75 k-points, spin-polarised, 6 steps): 9 s on 16 vCPUs (AMD EPYC).", "PBEsol+U single point with band energies, 3 runs (18 atoms, 196 k-points, spin-polarised): from 11 s (bands at 16 k-points) to 22 s (bands at 87 k-points) on 16 vCPUs (AMD EPYC), summing to 50 s.", "PBEsol+U DFPT Γ-point phonons, permittivity and Born charges with their ground state (18 atoms, 196 k-points, 500-point k-mesh for the density and further k-points of its own for the field's response, spin-polarised): 2.2 min on 32 vCPUs (AMD EPYC).", "Together these used 1.8 vCPU-hours."]}}